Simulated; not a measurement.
{"formula": "Mg3Pd12In", "space_group": "P4/mmm", "property": "electric field gradients and quadrupole couplings", "method": {"name": "r²SCAN", "program": "our DFT code", "known_error": "In our tests on 74 crystals, 83 quadrupole couplings of various elements lay typically 10% from the measured ones, and within 25% four times in five, though small ones can be far off."}, "notes": ["The gradients are for atoms at rest. Vzz is the tensor's principal value of largest size. A coupling is the size of eQVzz/h, for the isotope's tabulated quadrupole moment Q (Stone, IAEA, INDC(NDS)-0833, 2021). A site's number counts its element's sites in the structure's order.", "Spin–orbit coupling is left out, which can move the gradients at and beside In. In our tests it moved some heavy elements' by next to nothing, and Bi's in Bi₂Se₃ by over half."], "caution": "Some of these results are doubtful; see the notes after them.", "structure": {"cell": {"a": 3.943, "c": 15.836}, "sites": [["Mg", "1a", 0, 0, 0], ["Mg", "2g", 0, 0, 0.2482], ["Pd", "1c", 0.5, 0.5, 0], ["Pd", "1d", 0.5, 0.5, 0.5], ["Pd", "2h", 0.5, 0.5, 0.2465], ["Pd", "4i", 0, 0.5, 0.1235], ["Pd", "4i", 0, 0.5, 0.3716], ["In", "1b", 0, 0, 0.5]], "relaxed_in": "r²SCAN", "starting_structure": "a calculated one from the Alexandria database"}, "values": {"sites": {"Mg1": {"Vzz_1e21_V_per_m2": -0.01}, "Mg2": {"Vzz_1e21_V_per_m2": 0.03}, "Pd1": {"Vzz_1e21_V_per_m2": -3.9, "asymmetry": 0.0, "isotope": "105Pd", "quadrupole_coupling_size_MHz": 62.3, "highest_NQR_line_MHz": 18.7}, "Pd2": {"Vzz_1e21_V_per_m2": -4.84, "asymmetry": 0.0, "isotope": "105Pd", "quadrupole_coupling_size_MHz": 77.3, "highest_NQR_line_MHz": 23.2}, "Pd3": {"Vzz_1e21_V_per_m2": -3.89, "asymmetry": 0.0, "isotope": "105Pd", "quadrupole_coupling_size_MHz": 62.1, "highest_NQR_line_MHz": 18.6}, "Pd4": {"Vzz_1e21_V_per_m2": -4.33, "asymmetry": 0.08, "isotope": "105Pd", "quadrupole_coupling_size_MHz": 69.1, "highest_NQR_line_MHz": 20.7}, "Pd5": {"Vzz_1e21_V_per_m2": -3.37, "asymmetry": 0.14, "isotope": "105Pd", "quadrupole_coupling_size_MHz": 53.7, "highest_NQR_line_MHz": 16.1}, "In": {"Vzz_1e21_V_per_m2": -0.41, "asymmetry": 0.0, "Vzz_axis": "along c", "isotope": "115In", "quadrupole_coupling_size_MHz": 7.7, "highest_NQR_line_MHz": 1.28}}}, "ground_state": {"method": "r²SCAN", "program": "our DFT code", "energy_above_hull_meV_per_atom": 17, "magnetic_order": "none"}, "notes_on_the_results": {"notes": ["By Löwdin's projections, In's p orbital along the axis of Vzz holds 0.73 electrons, and the two across it 0.67 each on average. These counts move charge from anions to cations, so they compare only between sites with like neighbours, and to about 0.03 electron. In our tests an imbalance of under 0.2 electron followed the gradient poorly.", "The gradient at Pd1, Pd2, Pd3, Pd4 and Pd5 is what is left of large parts that cancel. In our repeats of gradients over 0.3 × 10²¹ V/m² that passed our other checks, our DFT code's and VASP's sizes differed by over a quarter at 3 of 36 sites of Pd and 12 of 55 of Pt.", "At Mg1, Mg2, Pd1, Pd2, Pd3, Pd4 and Pd5, a coarser mesh of k-points may change the gradient by up to a quarter, or by 0.04 × 10²¹ V/m² where it is small.", "At Mg1 the asymmetry comes out as 0.00, and 25Mg's coupling and highest NQR line as 0.041 and 0.012 MHz. Only Vzz is given as a value, and it shows only that the gradient is near zero, since in a metal so small a one may be mostly the k-mesh's noise.", "At Mg2 the asymmetry comes out as 0.00, and 25Mg's coupling and highest NQR line as 0.125 and 0.037 MHz. Only Vzz is given as a value, and it shows only that the gradient is near zero, since in a metal so small a one may be mostly the k-mesh's noise."]}, "run_times": {"this_property": ["Our DFT code, r²SCAN single point with electric field gradients (16 atoms, 768 k-points): 16 s on 16 vCPUs (AMD EPYC).", "Our DFT code, r²SCAN single point with electric field gradients (16 atoms, 392 k-points): 71 s on 4 vCPUs (Intel Xeon).", "Our DFT code, r²SCAN single point (16 atoms, 864 k-points): 39 s on 16 vCPUs (Intel Xeon).", "Together these used 19 vCPU-minutes."]}}